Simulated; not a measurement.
{"formula": "BaSn(PO4)2", "space_group": "P-3", "property": "electronic permittivity and Born charges", "method": {"name": "HSE06 perturbation theory, with the ions held, on the structure from r²SCAN", "program": "dft", "known_error": "In our tests of HSE06 on 19 crystals without moments, the electronic permittivity was typically 2% from the measured one, and at worst 35% too low."}, "notes": ["The indices and the reflectance, at normal incidence, hold well below the gap and above the vibrations, and the polarisability is by Clausius and Mossotti's relation. A single permittivity is a mean over directions, and the single index and the reflectance follow from the mean electronic permittivity. The principal indices are listed lowest first, and the birefringence is their spread.", "Tensors have x along a and y in the plane of a and b, and a Born tensor is that of the atom at its site's listed position, with a row for each direction of the field. An element's sites are numbered in the structure's order.", "The structure's stability wasn't tested in HSE06.", "The values leave out spin–orbit coupling.", "The remaining notes are on the crystal's structure and ground state.", "The gap in r²SCAN is typically 20 to 30% too narrow, by our tests."], "values": {"electronic_permittivity": 2.79, "refractive_index": 1.67, "principal_refractive_indices": [1.663, 1.663, 1.68], "birefringence": 0.017, "reflectance_below_the_gap": 0.063, "electronic_polarisability_Å3_per_formula_unit": 14.6, "electronic_permittivity_tensor": [[2.77, 0, 0], [0, 2.77, 0], [0, 0, 2.82]], "born_charges_e": [{"site": "Ba", "mean": 2.72, "tensor": [[2.69, 0.04, 0], [-0.04, 2.69, 0], [0, 0, 2.78]]}, {"site": "Sn", "mean": 4.31, "tensor": [[4.36, 0.49, 0], [-0.49, 4.36, 0], [0, 0, 4.19]]}, {"site": "P", "mean": 3.59, "tensor": [[3.68, -0.57, 0], [0.57, 3.68, 0], [0, 0, 3.39]]}, {"site": "O1", "mean": -1.71, "tensor": [[-1.47, 0.06, 0], [-0.06, -1.47, 0], [0, 0, -2.19]]}, {"site": "O2", "mean": -1.8, "tensor": [[-1.18, -0.13, 0.06], [-0.3, -2.64, 0.65], [0.11, 0.63, -1.57]]}]}, "structure": {"cell": {"a": 4.916, "c": 7.842}, "sites": [["Ba", "1a", 0, 0, 0], ["Sn", "1b", 0, 0, 0.5], ["P", "2d", "1/3", "2/3", 0.2745], ["O", "2d", "1/3", "2/3", 0.0816], ["O", "6g", 0.0606, 0.3497, 0.3386]], "relaxed_in": "r²SCAN", "starting_structure": "a calculated one from the Alexandria database"}, "ground_state": {"method": "r²SCAN", "program": "dft", "energy_above_hull_meV_per_atom": 0, "magnetic_order": "none"}, "run_times": {"this_property": ["HSE06 single point (12 atoms, 18 k-points): 6 s on 16 vCPUs (Intel Xeon).", "HSE06 DFPT permittivity and Born charges with their ground state (12 atoms, 18 k-points, further k-points of its own for the field's response): 38 s on 16 vCPUs (Intel Xeon).", "Together these used 12 vCPU-minutes."]}}